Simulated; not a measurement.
{"formula": "Mn(SO4)2·2H2O", "space_group": "P-1", "property": "refractive index and optical absorption", "method": {"name": "r²SCAN+U+rVV10 by independent particles, moved to HSE06's gap, without excitons, local fields, phonons or spin–orbit coupling", "program": "dft", "known_error": "We have no test on magnets, and in our tests on 54 other crystals with direct gaps over 1.2 eV, it missed the refractive index measured below the gap by 3% on average."}, "notes": ["In a magnet one shift for all transitions is crude, and those within an ion's own shell, which colour many such crystals, are missing. Local fields would lower the index and the absorption most for light polarised perpendicular to its chains.", "The onsets share the error of HSE06's gap. In our tests on 44 magnetic insulators of 3d metals, HSE06 missed the measured gap, mostly an edge of absorption, by 0.7 eV on average, and was usually too wide.", "Coordinates of k are in the reciprocal axes of the conventional cell.", "The remaining notes are on the crystal's structure and ground state.", "In our tests on oxides, the gap in r²SCAN with a U missed measured ones by 0.5 eV on average, and was about as often too wide as too narrow.", "r²SCAN+U+rVV10 can choose the wrong magnetic order, or give one to a crystal that really has none."], "caution": "The crystal's structure or ground state is in some doubt; see the notes after the results.", "values": {"refractive_index_at_long_wavelengths": 1.88, "electronic_permittivity": 3.55, "refractive_index_at_589_nm": 1.98, "refractive_index_at_589_nm_by_polarisation": {"at 45° from a": 1.77, "at 54° from c": 2.03, "at 36° from c": 2.13}, "birefringence_at_long_wavelengths": 0.249, "birefringence_at_589_nm": 0.353, "abbe_number": 9.7, "onset_of_direct_absorption_at_1_per_μm_eV": 3.11, "onset_above_band_gap_eV": 0.05, "onset_of_direct_absorption_at_10_per_μm_eV": 3.32, "direct_absorption_at_589_nm_per_μm": 0, "efficiency_of_an_ideal_solar_cell_0.5_μm_thick_by_direct_absorption_percent": 3.4}, "structure": {"cell": {"a": 5.369, "b": 7.218, "c": 9.688, "alpha": 68.57, "beta": 83.7, "gamma": 71.63}, "sites": [["Mn", "2i", 0.0171, 0.488, 0.2526], ["H", "2i", 0.2465, 0.1697, 0.9153], ["H", "2i", 0.2898, 0.1811, 0.7451], ["H", "2i", 0.2805, 0.1008, 0.3641], ["H", "2i", 0.4231, 0.2249, 0.2249], ["S", "2i", 0.1295, 0.7441, 0.4172], ["S", "2i", 0.1496, 0.7396, 0.9242], ["O", "2i", 0.1075, 0.1127, 0.0808], ["O", "2i", 0.1385, 0.1234, 0.609], ["O", "2i", 0.1566, 0.5665, 0.5668], ["O", "2i", 0.1835, 0.6495, 0.8022], ["O", "2i", 0.1823, 0.5507, 0.0669], ["O", "2i", 0.2117, 0.6291, 0.3076], ["O", "2i", 0.2714, 0.2602, 0.8118], ["O", "2i", 0.3253, 0.8456, 0.4102], ["O", "2i", 0.3081, 0.2396, 0.3108], ["O", "2i", 0.3694, 0.8212, 0.909]], "relaxed_in": "r²SCAN+U+rVV10 (U = 1.7 eV on Mn)", "starting_structure": "a calculated one from the Alexandria database"}, "ground_state": {"method": "r²SCAN+U+rVV10", "program": "dft", "energy_above_hull_meV_per_atom": 16, "magnetic_order": "ferromagnetic", "kind_of_order_is_decided_in_this_method": false}, "notes_on_the_results": {"notes": ["Every transition is moved up by 1.13 eV, which makes the least direct gap 3.06 eV, as in HSE06. That is also its band gap.", "The transition across r²SCAN+U+rVV10's least direct gap, at the zone-boundary point k = (0, 0.5, 0), is weak: its Kane energy 2|p|²/m is 0.02 eV, as a mean over polarisations. That is summed over the 2 transitions within about 0.03 eV of the lowest. The first transition at that point whose mean Kane energy is 1 eV or more lies 2.68 eV higher.", "Some polarisation reaches 1 per μm at 3.10 eV, and at 3.24 eV all of them do, a spread of 0.14 eV. The first polarisation lies at 20° from b and the last at 31° from a, 87° apart.", "Up to 10 eV, the mean ε₂, smoothed by 0.1 eV, has 5 peaks, of which the lowest in energy and the most prominent are 3.8 at 3.6 eV, 2.7 at 4.9 eV, 2.3 at 5.8 eV and 1.5 at 6.8 eV.", "Sunlight (AM1.5G) offers 1.6 mA/cm² above the band gap of 3.06 eV, of which a film 500 nm thick on a mirror, with no reflection at its front, absorbs 1.3. With only the radiative loss of a perfect absorber with that gap, a film's efficiency would be 3.4%.", "The remaining notes are on the crystal's structure and ground state.", "The magnetic order is undecided, since the lowest states are too close to rank with confidence."]}, "run_times": {"this_property": ["HSE06 single point with band energies (34 atoms, 24 k-points, bands at 5 k-points, spin-polarised): 33 s on 16 vCPUs (AMD EPYC).", "r²SCAN+U+rVV10 single point with independent-particle optics (34 atoms, 160 k-points, 186 bands, k·p interpolation between the k-points, spin-polarised): 98 s on 16 vCPUs (AMD EPYC).", "r²SCAN+U+rVV10 single point with independent-particle optics (34 atoms, 160 k-points, 1 k-point for the optics, 55 empty bands, spin-polarised): 86 s on 16 vCPUs (AMD EPYC).", "Together these used 58 vCPU-minutes."]}}